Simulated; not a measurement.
{"material": "HfSn on ZnO(0001)", "family": "contacts to zinc oxide and gallium oxide", "design": {"semiconductor": "ZnO", "face": "(0001)", "contact": "HfSn"}, "name": "HfSn on ZnO(0001)", "semiconductor": "ZnO", "semiconductor_face": "(0001)", "contact": "HfSn", "contact_structure": "relaxed from COD 2310242", "contact_space_group": "P2_13", "spin": "none, so any magnetic order is left out", "terminating_element": null, "segregated_element": null, "method": "Periodic cells of alternating semiconductor and contact, each with two interfaces and its own orientation of the contact, which takes the strain. The learned potential PET-MAD chose each cell's endings and arrangement. Our DFT code then relaxed all but the semiconductor's middle in r²SCAN (PAW, 480 eV). A barrier joins r²SCAN's Fermi level to the bulk's HSE06 band edges through the electrostatic potential in that middle, with spin–orbit coupling in the valence edge. It is the named face's, and the interface energy is the mean of that face's and the opposite one's. The interface energy is against the bulk semiconductor and the strained contact, whose strain energy is the learned potential's, at the chemical potentials given, which are in the middle of any range that is left free, and against the pure element for any added atoms. That with no reservoir has each cell at the potentials that favour it least, of those that the two crystals allow. A relaxation has settled once its forces are under 0.12 eV/Å and the next step promises under 0.03 eV, or once they are under 0.35 eV/Å and two steps have gained under 0.03 eV.", "check_against_measurements": {"summary": "This method failed its comparison with measurements on such contacts. Against published electron barriers of 28 contacts on ZnO and β-Ga₂O₃, it was 0.57 eV off (root mean square), and 0.28 eV too low on average. The difference between two contacts was 0.75 eV off, which is worse than the 0.25 eV of predicting none, as it makes barriers vary with the metal far more than measured ones do. Compounds and interface energies are unchecked. That comparison came before the search was made to favour stoichiometric faces, and a rerun of most of its cases was still worse than predicting none. The calculated gaps of ZnO and β-Ga₂O₃ are only 2.50 and 4.19 eV, against a measured 3.35 (as quoted in Allen's thesis, University of Canterbury, 2008) and 4.88 (as quoted by Mock et al., Physical Review B 96, 245205, 2017), so hole barriers are probably too low. So these values are this method's, and aren't known to be a real contact's.", "properties": {}}, "notes": ["on this polar face the barrier is rough, as the potential's slope in the semiconductor's middle is followed in a straight line to the face", "every interface is clean and at 0 K; the search lets the outer 3 to 4 Å of each crystal mix, which for a reactive metal can take up most or all of the contact, as that may be only 11 Å thick", "the search is short and can miss the lowest arrangement, and the barriers have no image lowering or band bending", "the k-mesh is shifted to leave out the zone's centre, so states at a band's very edge aren't sampled; a negative barrier means that the Fermi level lies in the band, and its size is rough", "VASP supplied the band edges' small steps from the k-mesh to the true extrema, and the spin–orbit shift", "in choosing the cells, any more or less O than a stoichiometric face has was priced at whichever end of the semiconductor's range of chemical potentials favours it least", "the search could add or remove outer atoms, so the element that meets the contact needn't be the one that usually ends this face"], "caution": "Some of these results are doubtful; see the notes after them.", "electron_barrier_eV": -0.66, "hole_barrier_eV": 3.16, "hse06_band_gap_eV": 2.5, "interface_energy_J_per_m2": -2.7, "interface_energy_with_no_reservoir_J_per_m2": -1.03, "values_are": "means over the cells", "cells_without_a_result": 0, "barrier_standard_error_eV": 0.27, "barrier_standard_error_is": "from the 0.27 eV by which such a contact's cells usually scatter", "chemical_potentials_against_the_elements_eV": {"Zn": -1.64, "O": -1.64, "Hf": -0.36, "Sn": -0.36}, "cells": [{"contact_face": "(210)", "contact_strains_percent": [2.7, -0.6], "area_angstrom2": 72.7, "formula": "Hf22O73Sn21Zn64", "electron_barrier_eV": -0.66, "hole_barrier_eV": 3.16, "interface_energy_J_per_m2": -2.7, "rough_electron_barrier_at_the_opposite_face_eV": 0.2, "depth_of_the_deepest_atom_whose_bonding_differs_from_the_bulks_angstrom": 5.4, "k_mesh": [6, 2, 1], "largest_force_eV_per_angstrom": 0.104, "relaxation_settled": true, "thickest_mixed_layer_angstrom": 2.6, "contact_atoms": 43, "contact_atoms_over_3.6_angstrom_from_the_semiconductors": 22, "structure_from_the_learned_potential": {"lattice_angstrom": [[0.0, 5.61, 0.0], [-12.955, 0.0, 0.0], [5.487, 1.933, 37.172]], "species": ["Hf", "Sn", "Hf", "Sn", "Sn", "Sn", "Sn", "Sn", "Hf", "O", "Hf", "O", "O", "O", "Hf", "O", "Hf", "Hf", "Sn", "O", "O", "O", "Zn", "Zn", "Zn", "Zn", "Zn", "Zn", "Zn", "Zn", "O", "O", "O", "O", "O", "O", "O", "O", "Zn", "Zn", "Zn", "Zn", "Zn", "Zn", "Zn", "Zn", "O", "O", "O", "O", "O", "O", "O", "O", "Zn", "Zn", "Zn", "Zn", "Zn", "Zn", "Zn", "Zn", "O", "O", "O", "O", "O", "O", "O", "O", "Zn", "Zn", "Zn", "Zn", "Zn", "Zn", "Zn", "Zn", "O", "O", "O", "O", "O", "O", "O", "O", "Zn", "Zn", "Zn", "Zn", "Zn", "Zn", "Zn", "Zn", "O", "O", "O", "O", "O", "O", "O", "O", "Zn", "Zn", "Zn", "Zn", "Zn", "Zn", "Zn", "Zn", "O", "O", "O", "O", "O", "O", "O", "O", "Zn", "Zn", "Zn", "Zn", "Zn", "Zn", "Zn", "Zn", "Zn", "Zn", "Zn", "O", "O", "O", "Zn", "O", "O", "O", "O", "Zn", "Zn", "Zn", "O", "Zn", "Hf", "O", "O", "O", "O", "O", "O", "Hf", "O", "Hf", "O", "Hf", "Hf", "O", "Sn", "Sn", "Sn", "Sn", "Sn", "Sn", "Hf", "Hf", "Hf", "Hf", "Sn", "Sn", "Sn", "Sn", "Hf", "Hf", "Hf", "Hf", "Sn", "Sn", "Sn", "Sn", "Hf", "Hf"], "cartesian_positions_angstrom": [[-11.393, 5.658, -16.694], [-6.923, 1.26, -16.137], [-1.88, 1.435, -16.092], [-4.064, 5.143, -16.145], [-12.263, 2.863, -16.298], [-8.89, 4.384, -15.238], [-9.808, 1.596, -14.615], [-0.322, 4.968, -14.563], [-4.649, 2.262, -14.37], [-2.513, 2.138, -14.276], [-5.982, 4.998, -13.716], [-6.446, 3.05, -13.338], [-4.092, 3.918, -13.185], [-4.872, 0.879, -13.066], [-2.22, 3.502, -12.78], [-7.522, 0.118, -12.657], [-9.584, 5.138, -12.361], [-7.671, 2.079, -12.104], [-12.751, 5.515, -11.822], [-8.78, 3.637, -11.387], [-9.268, 1.022, -11.151], [-2.012, 2.564, -11.066], [-0.043, 1.988, -10.258], [-3.425, 1.52, -10.152], [-2.034, 4.841, -10.142], [-4.782, 5.044, -10.084], [-7.159, 4.31, -10.05], [-10.394, 2.089, -10.036], [-6.021, 1.796, -9.931], [-11.641, 4.182, -9.964], [-8.035, 4.619, -8.281], [-0.075, 1.901, -8.24], [-1.626, 4.706, -8.209], [-9.766, 1.851, -8.182], [-3.232, 1.892, -8.174], [-11.352, 4.673, -8.119], [-4.819, 4.694, -8.06], [-6.44, 1.852, -8.022], [-9.654, 5.566, -7.611], [-8.133, 2.766, -7.538], [-0.023, 0.048, -7.538], [-1.65, 2.851, -7.534], [-4.808, 2.839, -7.452], [-6.479, 5.571, -7.443], [-3.216, 0.044, -7.453], [-11.393, 2.766, -7.449], [-9.706, -0.014, -5.619], [-11.343, 2.798, -5.515], [-6.496, -0.009, -5.5], [-8.117, 2.796, -5.571], [-3.219, 0.015, -5.507], [-4.852, 2.812, -5.499], [0.006, 0.011, -5.572], [-1.614, 2.822, -5.566], [-11.324, 4.688, -4.916], [-0.02, 1.868, -4.893], [-8.12, 4.654, -4.896], [-9.715, 1.837, -4.908], [-4.852, 4.688, -4.889], [-6.489, 1.878, -4.903], [-1.599, 4.679, -4.894], [-3.226, 1.888, -4.887], [-11.336, 4.675, -2.929], [0.0, 1.87, -2.929], [-8.097, 4.675, -2.929], [-9.716, 1.87, -2.929], [-4.858, 4.675, -2.929], [-6.478, 1.87, -2.929], [-1.619, 4.675, -2.929], [-3.239, 1.87, -2.929], [-9.716, 0.0, -2.296], [-11.336, 2.805, -2.296], [-6.478, 0.0, -2.296], [-8.097, 2.805, -2.296], [-3.239, 0.0, -2.296], [-4.858, 2.805, -2.296], [0.0, 0.0, -2.296], [-1.619, 2.805, -2.296], [-9.716, 0.0, -0.316], [-11.336, 2.805, -0.316], [-6.478, 0.0, -0.316], [-8.097, 2.805, -0.316], [-3.239, 0.0, -0.316], [-4.858, 2.805, -0.316], [0.0, 0.0, -0.316], [-1.619, 2.805, -0.316], [-11.336, 4.675, 0.316], [0.0, 1.87, 0.316], [-8.097, 4.675, 0.316], [-9.716, 1.87, 0.316], [-4.858, 4.675, 0.316], [-6.478, 1.87, 0.316], [-1.619, 4.675, 0.316], [-3.239, 1.87, 0.316], [-11.336, 4.675, 2.296], [0.0, 1.87, 2.296], [-8.097, 4.675, 2.296], [-9.716, 1.87, 2.296], [-4.858, 4.675, 2.296], [-6.478, 1.87, 2.296], [-1.619, 4.675, 2.296], [-3.239, 1.87, 2.296], [-9.716, 0.0, 2.929], [-11.336, 2.805, 2.929], [-6.478, 0.0, 2.929], [-8.097, 2.805, 2.929], [-3.239, 0.0, 2.929], [-4.858, 2.805, 2.929], [0.0, 0.0, 2.929], [-1.619, 2.805, 2.929], [-9.703, 0.001, 4.911], [-11.343, 2.751, 4.949], [-6.466, 0.02, 4.924], [-8.083, 2.863, 4.922], [-3.204, 0.067, 4.899], [-4.848, 2.796, 4.905], [-0.076, -0.061, 4.987], [-1.638, 2.783, 4.963], [-11.319, 4.667, 5.393], [-0.034, 1.826, 5.282], [-8.058, 4.715, 5.581], [-9.638, 1.864, 5.488], [-4.829, 4.704, 5.647], [-6.478, 1.88, 5.516], [-1.755, 4.605, 5.617], [-3.265, 1.893, 5.663], [-0.217, -0.298, 7.84], [-4.937, 3.204, 7.62], [-3.681, -0.064, 7.708], [-1.881, 4.51, 7.684], [-9.631, 1.936, 7.47], [-6.555, 2.068, 7.55], [-11.274, 2.835, 7.887], [-8.232, 4.861, 7.596], [-3.407, 1.901, 7.752], [-12.631, 1.469, 8.282], [-11.419, 4.652, 7.366], [-8.141, 3.006, 8.202], [-6.778, 0.319, 8.353], [-9.925, 0.12, 8.109], [-5.282, 4.777, 8.875], [-2.374, 3.042, 9.081], [-12.364, 1.402, 10.274], [-11.24, 3.077, 9.894], [-10.516, 5.847, 10.026], [-3.086, 4.427, 10.413], [-1.408, 1.894, 10.401], [-6.819, 0.66, 10.456], [-8.41, 3.269, 10.217], [-5.1, 5.075, 10.822], [-13.189, 5.271, 10.899], [-10.058, 4.168, 10.957], [-5.919, 3.461, 11.627], [-2.192, 5.9, 11.434], [-7.333, 2.189, 11.543], [-4.018, 1.021, 11.443], [-12.394, 4.188, 12.712], [-9.976, 1.648, 12.976], [-3.931, 4.257, 13.778], [-0.874, 1.82, 14.01], [-8.852, 4.462, 13.993], [-6.212, 0.652, 14.145], [-1.336, 4.661, 14.794], [-11.345, 0.384, 15.128], [-6.369, 3.381, 15.162], [-3.454, 1.759, 15.509], [-11.927, 3.329, 16.007], [-8.807, 1.77, 16.077], [-3.68, 4.547, 16.696], [-0.83, 0.66, 17.104], [-9.311, 4.624, 17.104], [-6.07, 0.665, 17.154], [-1.32, 3.395, 18.077], [-11.114, 1.583, 18.098], [-6.45, 3.508, 18.008], [-3.648, 1.693, 18.608], [-11.526, 4.342, 19.221], [-8.422, 1.103, 19.153], [-4.059, 4.575, 19.728], [-1.056, 0.348, 20.005]]}, "structure_relaxed_in_r2scan": {"lattice_angstrom": [[0.0, 5.61, 0.0], [-12.955, 0.0, 0.0], [5.377, 2.069, 37.077]], "species": ["Hf", "Sn", "Hf", "Sn", "Sn", "Sn", "Sn", "Sn", "Hf", "O", "Hf", "O", "O", "O", "Hf", "O", "Hf", "Hf", "Sn", "O", "O", "O", "Zn", "Zn", "Zn", "Zn", "Zn", "Zn", "Zn", "Zn", "O", "O", "O", "O", "O", "O", "O", "O", "Zn", "Zn", "Zn", "Zn", "Zn", "Zn", "Zn", "Zn", "O", "O", "O", "O", "O", "O", "O", "O", "Zn", "Zn", "Zn", "Zn", "Zn", "Zn", "Zn", "Zn", "O", "O", "O", "O", "O", "O", "O", "O", "Zn", "Zn", "Zn", "Zn", "Zn", "Zn", "Zn", "Zn", "O", "O", "O", "O", "O", "O", "O", "O", "Zn", "Zn", "Zn", "Zn", "Zn", "Zn", "Zn", "Zn", "O", "O", "O", "O", "O", "O", "O", "O", "Zn", "Zn", "Zn", "Zn", "Zn", "Zn", "Zn", "Zn", "O", "O", "O", "O", "O", "O", "O", "O", "Zn", "Zn", "Zn", "Zn", "Zn", "Zn", "Zn", "Zn", "Zn", "Zn", "Zn", "O", "O", "O", "Zn", "O", "O", "O", "O", "Zn", "Zn", "Zn", "O", "Zn", "Hf", "O", "O", "O", "O", "O", "O", "Hf", "O", "Hf", "O", "Hf", "Hf", "O", "Sn", "Sn", "Sn", "Sn", "Sn", "Sn", "Hf", "Hf", "Hf", "Hf", "Sn", "Sn", "Sn", "Sn", "Hf", "Hf", "Hf", "Hf", "Sn", "Sn", "Sn", "Sn", "Hf", "Hf"], "cartesian_positions_angstrom": [[-11.335, 5.464, -16.669], [-7.033, 1.188, -16.071], [-1.895, 1.295, -16.077], [-4.273, 5.277, -16.241], [-12.325, 2.711, -16.312], [-8.887, 4.166, -15.15], [-9.759, 1.379, -14.682], [-0.256, 4.984, -14.503], [-4.695, 2.252, -14.41], [-2.546, 2.133, -14.335], [-6.011, 5.024, -13.738], [-6.399, 3.069, -13.31], [-4.079, 3.995, -13.363], [-4.889, 0.891, -13.086], [-2.268, 3.522, -12.897], [-7.545, 0.116, -12.609], [-9.608, 5.144, -12.343], [-7.897, 2.131, -12.406], [-12.957, 5.687, -11.738], [-8.76, 3.665, -11.286], [-9.314, 1.049, -11.161], [-2.512, 2.936, -11.038], [0.316, 1.965, -10.045], [-3.236, 1.37, -10.179], [-2.009, 4.725, -10.142], [-4.89, 5.125, -10.011], [-7.184, 4.395, -10.12], [-10.176, 2.315, -10.016], [-6.262, 1.782, -10.012], [-11.622, 4.283, -10.022], [-8.041, 4.635, -8.266], [-0.022, 1.891, -8.103], [-1.642, 4.665, -8.198], [-9.687, 1.892, -8.126], [-3.22, 1.861, -8.187], [-11.352, 4.7, -8.104], [-4.807, 4.678, -8.009], [-6.437, 1.844, -8.03], [-9.654, 5.597, -7.634], [-8.068, 2.808, -7.512], [-0.036, 0.008, -7.53], [-1.652, 2.817, -7.528], [-4.807, 2.802, -7.503], [-6.48, 5.569, -7.465], [-3.209, 0.03, -7.453], [-11.323, 2.808, -7.451], [-9.701, -0.009, -5.606], [-11.33, 2.802, -5.497], [-6.484, -0.013, -5.498], [-8.094, 2.805, -5.531], [-3.216, 0.006, -5.492], [-4.842, 2.798, -5.516], [0.001, -0.001, -5.545], [-1.616, 2.81, -5.545], [-11.316, 4.693, -4.926], [-0.006, 1.866, -4.91], [-8.113, 4.669, -4.904], [-9.701, 1.843, -4.92], [-4.85, 4.67, -4.91], [-6.47, 1.87, -4.914], [-1.601, 4.668, -4.898], [-3.227, 1.879, -4.895], [-11.336, 4.675, -2.929], [0.0, 1.87, -2.929], [-8.097, 4.675, -2.929], [-9.716, 1.87, -2.929], [-4.858, 4.675, -2.929], [-6.478, 1.87, -2.929], [-1.619, 4.675, -2.929], [-3.239, 1.87, -2.929], [-9.716, 0.0, -2.296], [-11.336, 2.805, -2.296], [-6.478, 0.0, -2.296], [-8.097, 2.805, -2.296], [-3.239, 0.0, -2.296], [-4.858, 2.805, -2.296], [0.0, 0.0, -2.296], [-1.619, 2.805, -2.296], [-9.716, 0.0, -0.316], [-11.336, 2.805, -0.316], [-6.478, 0.0, -0.316], [-8.097, 2.805, -0.316], [-3.239, 0.0, -0.316], [-4.858, 2.805, -0.316], [0.0, 0.0, -0.316], [-1.619, 2.805, -0.316], [-11.336, 4.675, 0.316], [0.0, 1.87, 0.316], [-8.097, 4.675, 0.316], [-9.716, 1.87, 0.316], [-4.858, 4.675, 0.316], [-6.478, 1.87, 0.316], [-1.619, 4.675, 0.316], [-3.239, 1.87, 0.316], [-11.336, 4.675, 2.296], [0.0, 1.87, 2.296], [-8.097, 4.675, 2.296], [-9.716, 1.87, 2.296], [-4.858, 4.675, 2.296], [-6.478, 1.87, 2.296], [-1.619, 4.675, 2.296], [-3.239, 1.87, 2.296], [-9.716, 0.0, 2.929], [-11.336, 2.805, 2.929], [-6.478, 0.0, 2.929], [-8.097, 2.805, 2.929], [-3.239, 0.0, 2.929], [-4.858, 2.805, 2.929], [0.0, 0.0, 2.929], [-1.619, 2.805, 2.929], [-9.704, -0.0, 4.901], [-11.342, 2.764, 4.95], [-6.451, 0.012, 4.926], [-8.073, 2.864, 4.904], [-3.17, 0.06, 4.896], [-4.832, 2.787, 4.897], [-0.062, -0.036, 4.938], [-1.614, 2.785, 4.955], [-11.342, 4.696, 5.442], [-0.022, 1.827, 5.362], [-8.057, 4.715, 5.589], [-9.633, 1.868, 5.49], [-4.795, 4.697, 5.618], [-6.471, 1.885, 5.527], [-1.69, 4.62, 5.661], [-3.235, 1.888, 5.671], [-0.176, -0.4, 8.25], [-4.905, 3.144, 7.644], [-3.573, -0.125, 7.763], [-1.816, 4.479, 7.651], [-9.58, 1.946, 7.458], [-6.558, 2.082, 7.544], [-11.215, 2.871, 7.857], [-8.234, 4.872, 7.581], [-3.366, 1.856, 7.759], [-12.633, 1.565, 8.226], [-11.438, 4.692, 7.39], [-8.125, 3.035, 8.251], [-6.782, 0.33, 8.345], [-9.92, 0.137, 8.12], [-5.27, 4.778, 8.776], [-2.298, 2.972, 9.09], [-12.308, 1.483, 10.194], [-11.072, 3.071, 9.853], [-10.5, 5.849, 10.015], [-3.073, 4.39, 10.266], [-1.299, 1.979, 10.521], [-6.698, 0.759, 10.372], [-8.329, 3.388, 10.242], [-5.013, 5.116, 10.73], [-13.246, 5.248, 10.294], [-10.032, 4.211, 11.009], [-5.782, 3.516, 11.604], [-2.055, 5.798, 11.289], [-7.229, 2.252, 11.497], [-3.843, 1.005, 11.283], [-12.304, 4.014, 12.849], [-9.74, 1.633, 12.996], [-4.078, 4.216, 13.71], [-0.971, 1.826, 14.065], [-8.938, 4.443, 14.106], [-6.272, 0.554, 14.073], [-1.482, 4.705, 14.634], [-11.396, 0.466, 15.012], [-6.476, 3.29, 15.193], [-3.624, 1.698, 15.388], [-12.045, 3.453, 16.026], [-8.892, 1.778, 16.094], [-3.828, 4.474, 16.655], [-0.884, 0.555, 17.026], [-9.429, 4.621, 17.208], [-6.202, 0.612, 17.091], [-1.476, 3.306, 18.0], [-11.202, 1.603, 17.976], [-6.643, 3.451, 18.023], [-3.73, 1.612, 18.508], [-11.687, 4.406, 19.151], [-8.584, 1.049, 19.212], [-4.191, 4.537, 19.681], [-1.189, 0.359, 19.889]]}}], "notes_on_the_results": {"notes": ["in cell 1 one or more of the contact's atoms have at least four O neighbours, as in their oxide, which the mixed layer's thickness can miss; the barrier is that of this reacted interface", "in cell 1 the two interfaces together hold much more O than the semiconductor's formula gives, as the search could add and remove atoms; a real contact with less O to draw on could have another barrier", "at electron barriers under 0.37 eV the Fermi level is inside r²SCAN's own conduction band, whose electrons may hold the barrier up", "in its cell the two crystals have mixed, so the interface isn't abrupt: the barrier there is that of the mixed layer found, and not of the contact's own crystal and face, and the interface energy includes the heat of that reaction, as far as this thin cell and short search let it go", "the search could add or remove atoms at the chemical potentials given, as if from a reservoir, and the interface energy includes what that gained; had the two crystals been their only source, with pure elements left over, the same cells would give −1.03 J/m², or less if those elements reacted in turn"]}, "run_times": ["structure search with the learned potential PET-MAD, 2 runs (180 to 201 atoms): 999 to 1,009 s each on 16 vCPUs (AMD EPYC).", "r²SCAN relaxation in our DFT code (180 atoms): 749 s on 16 vCPUs (Intel Xeon).", "r²SCAN single point in our DFT code (180 atoms): 1,652 s on 16 vCPUs (Intel Xeon)."]}